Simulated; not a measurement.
{"series": "Ions by the loss of X from GeCl3X, in the gas", "what_changes": "the ligand X", "about": "These values are gathered from the members' own records, and the series may have further members that aren't given here. A pair of members is compared in the methods that have both. The methods disagree on it if two put it in opposite orders, each by more than any stated margin, and it's otherwise too close to tell if one is within that margin. Signs are counted likewise. A percentage is null where the mean size is within the margin. Agreement between methods doesn't show that they're right.", "quantities": [{"quantity": "the threshold at 0 K of dissociative attachment, with the electron on what is lost, in eV", "methods_and_checks": ["A threshold is the least energy that an electron has to bring for the parts at rest, with no barrier or resonance calculated, and a negative one means that the step gives out energy. Single points in PySCF, in a triple-zeta basis with diffuse functions (quadruple zeta for CCSD(T)), on ωB97X-D3(BJ) structures, with a shared spin–orbit shift and, unless the value is vertical, zero-point energy. A member may never have been made. Each ion has the lowest form that any start reached. Other isomers weren't searched for, and may lie lower. Thresholds of attachment aren't checked against measurements."], "members": [{"member": "e⁻ + GeCpCl3 → GeCl3 + Cp⁻ (X = Cp)", "ωB97M-V": 0.76, "PBE0-D3(BJ)": 0.74, "r²SCAN-D4": 0.62, "B2GP-PLYP-D3(BJ)": 0.86}, {"member": "e⁻ + Ge(allyl)Cl3 → GeCl3 + allyl⁻ (X = allyl, allyl)", "ωB97M-V": 2.18, "PBE0-D3(BJ)": 2.14, "r²SCAN-D4": 1.99, "B2GP-PLYP-D3(BJ)": 2.28, "CCSD(T)": 2.33}, {"member": "e⁻ + GeMeCl3 → GeCl3 + CH3⁻ (X = Me)", "ωB97M-V": 3.29, "PBE0-D3(BJ)": 3.32, "r²SCAN-D4": 3.19, "B2GP-PLYP-D3(BJ)": 3.38, "CCSD(T)": 3.38}, {"member": "e⁻ + GeEtCl3 → GeCl3 + C2H5⁻ (X = Et)", "ωB97M-V": 3.48, "PBE0-D3(BJ)": 3.51, "r²SCAN-D4": 3.37, "B2GP-PLYP-D3(BJ)": 3.6, "CCSD(T)": 3.58}, {"member": "e⁻ + Ge(iPr)Cl3 → GeCl3 + iPr⁻ (X = iPr, isopropyl)", "ωB97M-V": 3.43, "PBE0-D3(BJ)": 3.42, "r²SCAN-D4": 3.24, "B2GP-PLYP-D3(BJ)": 3.54, "CCSD(T)": 3.52}, {"member": "e⁻ + Ge(tBu)Cl3 → GeCl3 + tBu⁻ (X = tBu, tert-butyl)", "ωB97M-V": 3.26, "PBE0-D3(BJ)": 3.19, "r²SCAN-D4": 3.0, "B2GP-PLYP-D3(BJ)": 3.33}, {"member": "e⁻ + Ge(CH2tBu)Cl3 → GeCl3 + CH2tBu⁻ (X = CH2tBu, neopentyl)", "ωB97M-V": 3.17, "PBE0-D3(BJ)": 3.2, "r²SCAN-D4": 3.0, "B2GP-PLYP-D3(BJ)": 3.28}, {"member": "e⁻ + Ge(CH2SiMe3)Cl3 → GeCl3 + CH2SiMe3⁻ (X = CH2SiMe3, trimethylsilylmethyl)", "ωB97M-V": 2.56, "PBE0-D3(BJ)": 2.61, "r²SCAN-D4": 2.43, "B2GP-PLYP-D3(BJ)": 2.69}, {"member": "e⁻ + Ge(CH2Ph)Cl3 → GeCl3 + CH2Ph⁻ (X = CH2Ph, benzyl)", "ωB97M-V": 1.98, "PBE0-D3(BJ)": 1.92, "r²SCAN-D4": 1.74, "B2GP-PLYP-D3(BJ)": 2.08}, {"member": "e⁻ + GePhCl3 → GeCl3 + Ph⁻ (X = Ph)", "ωB97M-V": 2.61, "PBE0-D3(BJ)": 2.69, "r²SCAN-D4": 2.56, "B2GP-PLYP-D3(BJ)": 2.8}, {"member": "e⁻ + Ge(SiMe3)Cl3 → GeCl3 + SiMe3⁻ (X = SiMe3, trimethylsilyl)", "ωB97M-V": 2.53, "PBE0-D3(BJ)": 2.61, "r²SCAN-D4": 2.5, "B2GP-PLYP-D3(BJ)": 2.7}, {"member": "e⁻ + Ge(SiCl3)Cl3 → GeCl3 + SiCl3⁻ (X = SiCl3, trichlorosilyl)", "ωB97M-V": -0.1, "PBE0-D3(BJ)": 0.03, "r²SCAN-D4": -0.02, "B2GP-PLYP-D3(BJ)": 0.14}, {"member": "e⁻ + Ge(GeH3)Cl3 → GeCl3 + GeH3⁻ (X = GeH3, germyl)", "ωB97M-V": 1.19, "PBE0-D3(BJ)": 1.25, "r²SCAN-D4": 1.12, "B2GP-PLYP-D3(BJ)": 1.44, "CCSD(T)": 1.34}, {"member": "e⁻ + GeFCl3 → GeCl3 + F⁻ (X = F)", "ωB97M-V": 1.73, "PBE0-D3(BJ)": 1.68, "r²SCAN-D4": 1.7, "B2GP-PLYP-D3(BJ)": 1.73, "CCSD(T)": 1.87}, {"member": "e⁻ + GeCl4 → GeCl3 + Cl⁻ (X = Cl)", "ωB97M-V": 0.18, "PBE0-D3(BJ)": 0.19, "r²SCAN-D4": 0.11, "B2GP-PLYP-D3(BJ)": 0.25, "CCSD(T)": 0.31}, {"member": "e⁻ + GeCl3Br → GeCl3 + Br⁻ (X = Br)", "ωB97M-V": -0.14, "PBE0-D3(BJ)": -0.11, "r²SCAN-D4": -0.2, "B2GP-PLYP-D3(BJ)": -0.04, "CCSD(T)": -0.04}, {"member": "e⁻ + GeCl3I → GeCl3 + I⁻ (X = I)", "ωB97M-V": -0.5, "PBE0-D3(BJ)": -0.45, "r²SCAN-D4": -0.57, "B2GP-PLYP-D3(BJ)": -0.35, "CCSD(T)": -0.4}, {"member": "e⁻ + GeCl3(NCO) → GeCl3 + NCO⁻ (X = NCO, isocyanato)", "ωB97M-V": 0.37, "PBE0-D3(BJ)": 0.39, "r²SCAN-D4": 0.33, "B2GP-PLYP-D3(BJ)": 0.44, "CCSD(T)": 0.44}, {"member": "e⁻ + GeCl3(NH2) → GeCl3 + NH2⁻ (X = NH2, amido)", "ωB97M-V": 2.87, "PBE0-D3(BJ)": 2.87, "r²SCAN-D4": 2.75, "B2GP-PLYP-D3(BJ)": 2.9, "CCSD(T)": 2.93}, {"member": "e⁻ + GeCl3(NHMe) → GeCl3 + NHMe⁻ (X = NHMe, methylamido)", "ωB97M-V": 2.9, "PBE0-D3(BJ)": 2.88, "r²SCAN-D4": 2.75, "B2GP-PLYP-D3(BJ)": 2.99, "CCSD(T)": 3.02}, {"member": "e⁻ + GeCl3(NHtBu) → GeCl3 + NHtBu⁻ (X = NHtBu, tert-butylamido)", "ωB97M-V": 2.64, "PBE0-D3(BJ)": 2.62, "r²SCAN-D4": 2.44, "B2GP-PLYP-D3(BJ)": 2.73}, {"member": "e⁻ + GeCl3(NMe2) → GeCl3 + NMe2⁻ (X = NMe2, dimethylamido)", "ωB97M-V": 2.58, "PBE0-D3(BJ)": 2.51, "r²SCAN-D4": 2.35, "B2GP-PLYP-D3(BJ)": 2.69, "CCSD(T)": 2.74}, {"member": "e⁻ + GeCl3(NEtMe) → GeCl3 + NEtMe⁻ (X = NEtMe, ethylmethylamido)", "ωB97M-V": 2.47, "PBE0-D3(BJ)": 2.4, "r²SCAN-D4": 2.22, "B2GP-PLYP-D3(BJ)": 2.57}, {"member": "e⁻ + GeCl3(NEt2) → GeCl3 + NEt2⁻ (X = NEt2, diethylamido)", "ωB97M-V": 2.36, "PBE0-D3(BJ)": 2.3, "r²SCAN-D4": 2.11, "B2GP-PLYP-D3(BJ)": 2.48}, {"member": "e⁻ + GeCl3(NiPr2) → GeCl3 + NiPr2⁻ (X = NiPr2, diisopropylamido)", "ωB97M-V": 2.29, "PBE0-D3(BJ)": 2.24, "r²SCAN-D4": 2.02, "B2GP-PLYP-D3(BJ)": 2.4}, {"member": "e⁻ + GeCl3(NC4H8) → GeCl3 + NC4H8⁻ (X = NC4H8, pyrrolidino)", "ωB97M-V": 2.53, "PBE0-D3(BJ)": 2.46, "r²SCAN-D4": 2.27, "B2GP-PLYP-D3(BJ)": 2.63}, {"member": "e⁻ + GeCl3(NSi2H6) → GeCl3 + NSi2H6⁻ (X = NSi2H6, disilylamido)", "ωB97M-V": 0.84, "PBE0-D3(BJ)": 0.82, "r²SCAN-D4": 0.64, "B2GP-PLYP-D3(BJ)": 1.04, "CCSD(T)": 0.99}, {"member": "e⁻ + GeCl3(OH) → GeCl3 + OH⁻ (X = OH, hydroxo)", "ωB97M-V": 2.41, "PBE0-D3(BJ)": 2.39, "r²SCAN-D4": 2.34, "B2GP-PLYP-D3(BJ)": 2.41, "CCSD(T)": 2.5}, {"member": "e⁻ + GeCl3(OMe) → GeCl3 + OCH3⁻ (X = OMe, methoxo)", "ωB97M-V": 2.11, "PBE0-D3(BJ)": 2.02, "r²SCAN-D4": 1.96, "B2GP-PLYP-D3(BJ)": 2.2, "CCSD(T)": 2.28}, {"member": "e⁻ + GeCl3(OEt) → GeCl3 + OEt⁻ (X = OEt, ethoxo)", "ωB97M-V": 2.03, "PBE0-D3(BJ)": 1.94, "r²SCAN-D4": 1.86, "B2GP-PLYP-D3(BJ)": 2.12, "CCSD(T)": 2.19}, {"member": "e⁻ + GeCl3(OiPr) → GeCl3 + OiPr⁻ (X = OiPr, isopropoxo)", "ωB97M-V": 1.96, "PBE0-D3(BJ)": 1.88, "r²SCAN-D4": 1.78, "B2GP-PLYP-D3(BJ)": 2.05}, {"member": "e⁻ + GeCl3(OtBu) → GeCl3 + OtBu⁻ (X = OtBu, tert-butoxo)", "ωB97M-V": 1.9, "PBE0-D3(BJ)": 1.83, "r²SCAN-D4": 1.71, "B2GP-PLYP-D3(BJ)": 1.99}, {"member": "e⁻ + GeCl3(OCH2CF3) → GeCl3 + OCH2CF3⁻ (X = OCH2CF3, 2,2,2-trifluoroethoxo)", "ωB97M-V": 1.15, "PBE0-D3(BJ)": 1.08, "r²SCAN-D4": 1.0, "B2GP-PLYP-D3(BJ)": 1.24}, {"member": "e⁻ + GeCl3(OPh) → GeCl3 + OPh⁻ (X = OPh, phenoxo)", "ωB97M-V": 0.62, "PBE0-D3(BJ)": 0.51, "r²SCAN-D4": 0.43, "B2GP-PLYP-D3(BJ)": 0.71}, {"member": "e⁻ + GeCl3(OSiH3) → GeCl3 + SiH3O⁻ (X = OSiH3, siloxo)", "ωB97M-V": 1.11, "PBE0-D3(BJ)": 1.06, "r²SCAN-D4": 0.96, "B2GP-PLYP-D3(BJ)": 1.24, "CCSD(T)": 1.26}, {"member": "e⁻ + GeCl3(OSiMe3) → GeCl3 + OSiMe3⁻ (X = OSiMe3, trimethylsiloxo)", "ωB97M-V": 1.5, "PBE0-D3(BJ)": 1.49, "r²SCAN-D4": 1.37, "B2GP-PLYP-D3(BJ)": 1.6}, {"member": "e⁻ + GeCl3(SMe) → GeCl3 + SMe⁻ (X = SMe, methanethiolato)", "ωB97M-V": 1.22, "PBE0-D3(BJ)": 1.28, "r²SCAN-D4": 1.18, "B2GP-PLYP-D3(BJ)": 1.35, "CCSD(T)": 1.33}, {"member": "e⁻ + GeCl3(StBu) → GeCl3 + StBu⁻ (X = StBu, tert-butanethiolato)", "ωB97M-V": 1.03, "PBE0-D3(BJ)": 1.1, "r²SCAN-D4": 0.97, "B2GP-PLYP-D3(BJ)": 1.17}, {"member": "e⁻ + GeCl3(O2CH) → GeCl3 + O2CH⁻ (X = O2CH, formato)", "ωB97M-V": 0.33, "PBE0-D3(BJ)": 0.24, "r²SCAN-D4": 0.2, "B2GP-PLYP-D3(BJ)": 0.39, "CCSD(T)": 0.48}, {"member": "e⁻ + GeCl3(OAc) → GeCl3 + OAc⁻ (X = OAc, acetato)", "ωB97M-V": 0.57, "PBE0-D3(BJ)": 0.48, "r²SCAN-D4": 0.45, "B2GP-PLYP-D3(BJ)": 0.63}, {"member": "e⁻ + GeCl3(acac) → GeCl3 + acac⁻ (X = acac, acetylacetonato)", "ωB97M-V": 0.26, "PBE0-D3(BJ)": 0.18, "r²SCAN-D4": 0.14, "B2GP-PLYP-D3(BJ)": 0.34}, {"member": "e⁻ + GeCl3(hfac) → GeCl3 + hfac⁻ (X = hfac, hexafluoroacetylacetonato)", "ωB97M-V": -1.04, "PBE0-D3(BJ)": -1.19, "r²SCAN-D4": -1.3, "B2GP-PLYP-D3(BJ)": -0.99}, {"member": "e⁻ + GeCl3(Me-amd) → GeCl3 + Me-amd⁻ (X = Me-amd, N,N'-dimethylacetamidinato)", "ωB97M-V": 1.62, "PBE0-D3(BJ)": 1.65, "r²SCAN-D4": 1.48, "B2GP-PLYP-D3(BJ)": 1.77}, {"member": "e⁻ + GeCl3(dmae) → GeCl3 + dmae⁻ (X = dmae, 2-dimethylaminoethoxo)", "ωB97M-V": 2.03, "PBE0-D3(BJ)": 1.93, "r²SCAN-D4": 1.82, "B2GP-PLYP-D3(BJ)": 2.16}, {"member": "e⁻ + GeCl3(dmp) → GeCl3 + dmp⁻ (X = dmp, 3-dimethylaminopropyl)", "ωB97M-V": 3.38, "PBE0-D3(BJ)": 3.39, "r²SCAN-D4": 3.2, "B2GP-PLYP-D3(BJ)": 3.51}], "agreement": {"margin": 0.05, "all methods": {"on_each_member's_sign": {"agree": 43, "disagree": 1, "too_close_to_tell": 1}, "on_each_pair's_order": {"agree": 940, "disagree": 5, "too_close_to_tell": 45}}, "PBE0-D3(BJ) against ωB97M-V": {"on_each_member's_sign": {"agree": 44, "disagree": 0, "too_close_to_tell": 1}, "on_each_pair's_order": {"agree": 955, "disagree": 0, "too_close_to_tell": 35}, "mean_difference": -0.0213, "mean_absolute_difference_as_percent_of_the_mean_size": 3.1, "mean_absolute_difference_in_changes_between_members_as_percent_of_their_mean_size": 5.3}, "r²SCAN-D4 against ωB97M-V": {"on_each_member's_sign": {"agree": 44, "disagree": 0, "too_close_to_tell": 1}, "on_each_pair's_order": {"agree": 947, "disagree": 3, "too_close_to_tell": 40}, "mean_difference": -0.143, "mean_absolute_difference_as_percent_of_the_mean_size": 8.1, "mean_absolute_difference_in_changes_between_members_as_percent_of_their_mean_size": 6.7}, "B2GP-PLYP-D3(BJ) against ωB97M-V": {"on_each_member's_sign": {"agree": 43, "disagree": 1, "too_close_to_tell": 1}, "on_each_pair's_order": {"agree": 958, "disagree": 0, "too_close_to_tell": 32}, "mean_difference": 0.107, "mean_absolute_difference_as_percent_of_the_mean_size": 5.9, "mean_absolute_difference_in_changes_between_members_as_percent_of_their_mean_size": 4.0}, "CCSD(T) against ωB97M-V": {"on_each_member's_sign": {"agree": 19, "disagree": 0, "too_close_to_tell": 1}, "on_each_pair's_order": {"agree": 185, "disagree": 0, "too_close_to_tell": 5}, "mean_difference": 0.122, "mean_absolute_difference_as_percent_of_the_mean_size": 7.0, "mean_absolute_difference_in_changes_between_members_as_percent_of_their_mean_size": 2.6}}}, {"quantity": "the threshold at 0 K of dissociative ionisation, in eV", "methods_and_checks": ["A threshold is the least energy that an electron has to bring for the parts at rest, with no barrier or resonance calculated, and a negative one means that the step gives out energy. Single points in PySCF, in a triple-zeta basis with diffuse functions (quadruple zeta for CCSD(T)), on ωB97X-D3(BJ) structures, with a shared spin–orbit shift and, unless the value is vertical, zero-point energy. A member may never have been made. Each ion has the lowest form that any start reached. Other isomers weren't searched for, and may lie lower. The check that follows covers only the members that are marked as within it. On 16 measured thresholds of dissociative ionisation (of halomethanes, three hydrides and three carbonyls), ωB97M-V is off by a mean of 0.25 eV (2.1%), which passes the limit of 3% that was set beforehand, as do its trends."], "members": [{"member": "e⁻ + GeCpCl3 → GeCl3⁺ + Cp + 2 e⁻ (X = Cp)", "ωB97M-V": 11.03, "PBE0-D3(BJ)": 11.0, "r²SCAN-D4": 10.91, "B2GP-PLYP-D3(BJ)": 11.16}, {"member": "e⁻ + Ge(allyl)Cl3 → GeCl3⁺ + allyl + 2 e⁻ (X = allyl, allyl)", "ωB97M-V": 11.15, "PBE0-D3(BJ)": 11.07, "r²SCAN-D4": 10.92, "B2GP-PLYP-D3(BJ)": 11.2, "CCSD(T)": 11.24}, {"member": "e⁻ + GeMeCl3 → GeCl3⁺ + CH3 + 2 e⁻ (X = Me)", "ωB97M-V": 11.83, "PBE0-D3(BJ)": 11.78, "r²SCAN-D4": 11.65, "B2GP-PLYP-D3(BJ)": 11.79, "CCSD(T)": 11.87}, {"member": "e⁻ + GeEtCl3 → GeCl3⁺ + C2H5 + 2 e⁻ (X = Et)", "ωB97M-V": 11.72, "PBE0-D3(BJ)": 11.65, "r²SCAN-D4": 11.53, "B2GP-PLYP-D3(BJ)": 11.72, "CCSD(T)": 11.79}, {"member": "e⁻ + Ge(iPr)Cl3 → GeCl3⁺ + iPr + 2 e⁻ (X = iPr, isopropyl)", "ωB97M-V": 11.63, "PBE0-D3(BJ)": 11.54, "r²SCAN-D4": 11.42, "B2GP-PLYP-D3(BJ)": 11.65, "CCSD(T)": 11.73}, {"member": "e⁻ + Ge(tBu)Cl3 → GeCl3⁺ + tBu + 2 e⁻ (X = tBu, tert-butyl)", "ωB97M-V": 11.61, "PBE0-D3(BJ)": 11.48, "r²SCAN-D4": 11.36, "B2GP-PLYP-D3(BJ)": 11.65}, {"member": "e⁻ + Ge(CH2tBu)Cl3 → GeCl3⁺ + CH2tBu + 2 e⁻ (X = CH2tBu, neopentyl)", "ωB97M-V": 11.77, "PBE0-D3(BJ)": 11.69, "r²SCAN-D4": 11.55, "B2GP-PLYP-D3(BJ)": 11.77}, {"member": "e⁻ + Ge(CH2SiMe3)Cl3 → GeCl3⁺ + CH2SiMe3 + 2 e⁻ (X = CH2SiMe3, trimethylsilylmethyl)", "ωB97M-V": 11.91, "PBE0-D3(BJ)": 11.86, "r²SCAN-D4": 11.71, "B2GP-PLYP-D3(BJ)": 11.93}, {"member": "e⁻ + Ge(CH2Ph)Cl3 → GeCl3⁺ + CH2Ph + 2 e⁻ (X = CH2Ph, benzyl)", "note": "In the reference determinant of B2GP-PLYP-D3(BJ), CH2Ph is a mixture of spins (⟨S²⟩ is 0.95, against 0.75 for a pure doublet), which makes B2GP-PLYP-D3(BJ) less sure.", "ωB97M-V": 11.34, "PBE0-D3(BJ)": 11.26, "r²SCAN-D4": 11.12, "B2GP-PLYP-D3(BJ)": 11.52}, {"member": "e⁻ + GePhCl3 → GeCl3⁺ + Ph + 2 e⁻ (X = Ph)", "ωB97M-V": 12.22, "PBE0-D3(BJ)": 12.14, "r²SCAN-D4": 12.0, "B2GP-PLYP-D3(BJ)": 12.32}, {"member": "e⁻ + Ge(SiMe3)Cl3 → GeCl3⁺ + SiMe3 + 2 e⁻ (X = SiMe3, trimethylsilyl)", "ωB97M-V": 11.94, "PBE0-D3(BJ)": 11.85, "r²SCAN-D4": 11.78, "B2GP-PLYP-D3(BJ)": 11.93}, {"member": "e⁻ + Ge(SiCl3)Cl3 → GeCl3⁺ + SiCl3 + 2 e⁻ (X = SiCl3, trichlorosilyl)", "ωB97M-V": 11.42, "PBE0-D3(BJ)": 11.36, "r²SCAN-D4": 11.27, "B2GP-PLYP-D3(BJ)": 11.45}, {"member": "e⁻ + Ge(GeH3)Cl3 → GeCl3⁺ + GeH3 + 2 e⁻ (X = GeH3, germyl)", "ωB97M-V": 11.31, "PBE0-D3(BJ)": 11.35, "r²SCAN-D4": 11.3, "B2GP-PLYP-D3(BJ)": 11.42, "CCSD(T)": 11.39}, {"member": "e⁻ + GeFCl3 → GeCl3⁺ + F + 2 e⁻ (X = F)", "ωB97M-V": 13.55, "PBE0-D3(BJ)": 13.43, "r²SCAN-D4": 13.58, "B2GP-PLYP-D3(BJ)": 13.54, "CCSD(T)": 13.65}, {"member": "e⁻ + GeCl4 → GeCl3⁺ + Cl + 2 e⁻ (X = Cl)", "ωB97M-V": 12.26, "PBE0-D3(BJ)": 12.24, "r²SCAN-D4": 12.28, "B2GP-PLYP-D3(BJ)": 12.22, "CCSD(T)": 12.27}, {"member": "e⁻ + GeCl3Br → GeCl3⁺ + Br + 2 e⁻ (X = Br)", "ωB97M-V": 11.58, "PBE0-D3(BJ)": 11.68, "r²SCAN-D4": 11.72, "B2GP-PLYP-D3(BJ)": 11.65, "CCSD(T)": 11.66}, {"member": "e⁻ + GeCl3I → GeCl3⁺ + I + 2 e⁻ (X = I)", "ωB97M-V": 10.91, "PBE0-D3(BJ)": 11.04, "r²SCAN-D4": 11.03, "B2GP-PLYP-D3(BJ)": 11.03, "CCSD(T)": 10.98}, {"member": "e⁻ + GeCl3(NCO) → GeCl3⁺ + NCO + 2 e⁻ (X = NCO, isocyanato)", "ωB97M-V": 12.34, "PBE0-D3(BJ)": 12.33, "r²SCAN-D4": 12.28, "B2GP-PLYP-D3(BJ)": 12.5, "CCSD(T)": 12.46}, {"member": "e⁻ + GeCl3(NH2) → GeCl3⁺ + NH2 + 2 e⁻ (X = NH2, amido)", "ωB97M-V": 12.02, "PBE0-D3(BJ)": 11.94, "r²SCAN-D4": 11.88, "B2GP-PLYP-D3(BJ)": 12.01, "CCSD(T)": 12.09}, {"member": "e⁻ + GeCl3(NHMe) → GeCl3⁺ + NHMe + 2 e⁻ (X = NHMe, methylamido)", "ωB97M-V": 11.77, "PBE0-D3(BJ)": 11.68, "r²SCAN-D4": 11.6, "B2GP-PLYP-D3(BJ)": 11.82, "CCSD(T)": 11.89}, {"member": "e⁻ + GeCl3(NHtBu) → GeCl3⁺ + NHtBu + 2 e⁻ (X = NHtBu, tert-butylamido)", "ωB97M-V": 11.86, "PBE0-D3(BJ)": 11.76, "r²SCAN-D4": 11.67, "B2GP-PLYP-D3(BJ)": 11.92}, {"member": "e⁻ + GeCl3(NMe2) → GeCl3⁺ + NMe2 + 2 e⁻ (X = NMe2, dimethylamido)", "ωB97M-V": 11.53, "PBE0-D3(BJ)": 11.44, "r²SCAN-D4": 11.34, "B2GP-PLYP-D3(BJ)": 11.61, "CCSD(T)": 11.69}, {"member": "e⁻ + GeCl3(NEtMe) → GeCl3⁺ + NEtMe + 2 e⁻ (X = NEtMe, ethylmethylamido)", "ωB97M-V": 11.52, "PBE0-D3(BJ)": 11.42, "r²SCAN-D4": 11.32, "B2GP-PLYP-D3(BJ)": 11.6}, {"member": "e⁻ + GeCl3(NEt2) → GeCl3⁺ + NEt2 + 2 e⁻ (X = NEt2, diethylamido)", "ωB97M-V": 11.51, "PBE0-D3(BJ)": 11.41, "r²SCAN-D4": 11.31, "B2GP-PLYP-D3(BJ)": 11.61}, {"member": "e⁻ + GeCl3(NiPr2) → GeCl3⁺ + NiPr2 + 2 e⁻ (X = NiPr2, diisopropylamido)", "ωB97M-V": 11.52, "PBE0-D3(BJ)": 11.4, "r²SCAN-D4": 11.27, "B2GP-PLYP-D3(BJ)": 11.6}, {"member": "e⁻ + GeCl3(NC4H8) → GeCl3⁺ + NC4H8 + 2 e⁻ (X = NC4H8, pyrrolidino)", "ωB97M-V": 11.52, "PBE0-D3(BJ)": 11.41, "r²SCAN-D4": 11.31, "B2GP-PLYP-D3(BJ)": 11.62}, {"member": "e⁻ + GeCl3(NSi2H6) → GeCl3⁺ + NSi2H6 + 2 e⁻ (X = NSi2H6, disilylamido)", "ωB97M-V": 12.3, "PBE0-D3(BJ)": 12.21, "r²SCAN-D4": 12.08, "B2GP-PLYP-D3(BJ)": 12.45, "CCSD(T)": 12.47}, {"member": "e⁻ + GeCl3(OH) → GeCl3⁺ + OH + 2 e⁻ (X = OH, hydroxo)", "ωB97M-V": 12.6, "PBE0-D3(BJ)": 12.5, "r²SCAN-D4": 12.55, "B2GP-PLYP-D3(BJ)": 12.61, "CCSD(T)": 12.72}, {"member": "e⁻ + GeCl3(OMe) → GeCl3⁺ + OCH3 + 2 e⁻ (X = OMe, methoxo)", "ωB97M-V": 12.06, "PBE0-D3(BJ)": 11.93, "r²SCAN-D4": 11.94, "B2GP-PLYP-D3(BJ)": 12.16, "CCSD(T)": 12.26}, {"member": "e⁻ + GeCl3(OEt) → GeCl3⁺ + OEt + 2 e⁻ (X = OEt, ethoxo)", "note": "OEt keeps 1 imaginary mode, of up to 64i cm⁻¹, which pushing the atoms that way didn't remove.", "ωB97M-V": 12.07, "PBE0-D3(BJ)": 11.93, "r²SCAN-D4": 11.95, "B2GP-PLYP-D3(BJ)": 12.19, "CCSD(T)": 12.29}, {"member": "e⁻ + GeCl3(OiPr) → GeCl3⁺ + OiPr + 2 e⁻ (X = OiPr, isopropoxo)", "ωB97M-V": 12.17, "PBE0-D3(BJ)": 12.04, "r²SCAN-D4": 12.05, "B2GP-PLYP-D3(BJ)": 12.29}, {"member": "e⁻ + GeCl3(OtBu) → GeCl3⁺ + OtBu + 2 e⁻ (X = OtBu, tert-butoxo)", "ωB97M-V": 12.16, "PBE0-D3(BJ)": 12.02, "r²SCAN-D4": 12.02, "B2GP-PLYP-D3(BJ)": 12.28}, {"member": "e⁻ + GeCl3(OCH2CF3) → GeCl3⁺ + OCH2CF3 + 2 e⁻ (X = OCH2CF3, 2,2,2-trifluoroethoxo)", "ωB97M-V": 12.1, "PBE0-D3(BJ)": 11.94, "r²SCAN-D4": 11.96, "B2GP-PLYP-D3(BJ)": 12.19}, {"member": "e⁻ + GeCl3(OPh) → GeCl3⁺ + OPh + 2 e⁻ (X = OPh, phenoxo)", "note": "In the reference determinant of B2GP-PLYP-D3(BJ), OPh is a mixture of spins (⟨S²⟩ is 0.97, against 0.75 for a pure doublet), which makes B2GP-PLYP-D3(BJ) less sure.", "ωB97M-V": 11.31, "PBE0-D3(BJ)": 11.2, "r²SCAN-D4": 11.18, "B2GP-PLYP-D3(BJ)": 11.57}, {"member": "e⁻ + GeCl3(OSiH3) → GeCl3⁺ + SiH3O + 2 e⁻ (X = OSiH3, siloxo)", "ωB97M-V": 12.77, "PBE0-D3(BJ)": 12.65, "r²SCAN-D4": 12.64, "B2GP-PLYP-D3(BJ)": 12.9, "CCSD(T)": 12.97}, {"member": "e⁻ + GeCl3(OSiMe3) → GeCl3⁺ + OSiMe3 + 2 e⁻ (X = OSiMe3, trimethylsiloxo)", "ωB97M-V": 12.88, "PBE0-D3(BJ)": 12.76, "r²SCAN-D4": 12.74, "B2GP-PLYP-D3(BJ)": 13.02}, {"member": "e⁻ + GeCl3(SMe) → GeCl3⁺ + SMe + 2 e⁻ (X = SMe, methanethiolato)", "ωB97M-V": 11.51, "PBE0-D3(BJ)": 11.5, "r²SCAN-D4": 11.47, "B2GP-PLYP-D3(BJ)": 11.54, "CCSD(T)": 11.57}, {"member": "e⁻ + GeCl3(StBu) → GeCl3⁺ + StBu + 2 e⁻ (X = StBu, tert-butanethiolato)", "ωB97M-V": 11.56, "PBE0-D3(BJ)": 11.56, "r²SCAN-D4": 11.52, "B2GP-PLYP-D3(BJ)": 11.6}, {"member": "e⁻ + GeCl3(O2CH) → GeCl3⁺ + O2CH + 2 e⁻ (X = O2CH, formato)", "ωB97M-V": 12.32, "PBE0-D3(BJ)": 12.1, "r²SCAN-D4": 12.0, "B2GP-PLYP-D3(BJ)": 12.46, "CCSD(T)": 12.49}, {"member": "e⁻ + GeCl3(OAc) → GeCl3⁺ + OAc + 2 e⁻ (X = OAc, acetato)", "ωB97M-V": 12.28, "PBE0-D3(BJ)": 12.03, "r²SCAN-D4": 11.91, "B2GP-PLYP-D3(BJ)": 12.25}, {"member": "e⁻ + GeCl3(acac) → GeCl3⁺ + acac + 2 e⁻ (X = acac, acetylacetonato)", "ωB97M-V": 11.46, "PBE0-D3(BJ)": 11.39, "r²SCAN-D4": 11.45, "B2GP-PLYP-D3(BJ)": 11.61}, {"member": "e⁻ + GeCl3(hfac) → GeCl3⁺ + hfac + 2 e⁻ (X = hfac, hexafluoroacetylacetonato)", "ωB97M-V": 11.45, "PBE0-D3(BJ)": 11.33, "r²SCAN-D4": 11.32, "B2GP-PLYP-D3(BJ)": 11.65}, {"member": "e⁻ + GeCl3(Me-amd) → GeCl3⁺ + Me-amd + 2 e⁻ (X = Me-amd, N,N'-dimethylacetamidinato)", "ωB97M-V": 11.79, "PBE0-D3(BJ)": 11.75, "r²SCAN-D4": 11.65, "B2GP-PLYP-D3(BJ)": 12.01}, {"member": "e⁻ + GeCl3(dmae) → GeCl3⁺ + dmae + 2 e⁻ (X = dmae, 2-dimethylaminoethoxo)", "ωB97M-V": 12.26, "PBE0-D3(BJ)": 12.02, "r²SCAN-D4": 11.92, "B2GP-PLYP-D3(BJ)": 12.44}, {"member": "e⁻ + GeCl3(dmp) → GeCl3⁺ + dmp + 2 e⁻ (X = dmp, 3-dimethylaminopropyl)", "ωB97M-V": 11.9, "PBE0-D3(BJ)": 11.8, "r²SCAN-D4": 11.67, "B2GP-PLYP-D3(BJ)": 11.92}], "agreement": {"margin": 0.05, "all methods": {"on_each_member's_sign": {"agree": 45, "disagree": 0}, "on_each_pair's_order": {"agree": 813, "disagree": 43, "too_close_to_tell": 134}}, "PBE0-D3(BJ) against ωB97M-V": {"on_each_member's_sign": {"agree": 45, "disagree": 0}, "on_each_pair's_order": {"agree": 893, "disagree": 2, "too_close_to_tell": 95}, "mean_difference": -0.0856, "mean_absolute_difference_as_percent_of_the_mean_size": 0.8, "mean_absolute_difference_in_changes_between_members_as_percent_of_their_mean_size": 13.3}, "r²SCAN-D4 against ωB97M-V": {"on_each_member's_sign": {"agree": 45, "disagree": 0}, "on_each_pair's_order": {"agree": 853, "disagree": 20, "too_close_to_tell": 117}, "mean_difference": -0.146, "mean_absolute_difference_as_percent_of_the_mean_size": 1.4, "mean_absolute_difference_in_changes_between_members_as_percent_of_their_mean_size": 20.6}, "B2GP-PLYP-D3(BJ) against ωB97M-V": {"on_each_member's_sign": {"agree": 45, "disagree": 0}, "on_each_pair's_order": {"agree": 861, "disagree": 10, "too_close_to_tell": 119}, "mean_difference": 0.0813, "mean_absolute_difference_as_percent_of_the_mean_size": 0.7, "mean_absolute_difference_in_changes_between_members_as_percent_of_their_mean_size": 14.7}, "CCSD(T) against ωB97M-V": {"on_each_member's_sign": {"agree": 20, "disagree": 0}, "on_each_pair's_order": {"agree": 175, "disagree": 0, "too_close_to_tell": 15}, "mean_difference": 0.113, "mean_absolute_difference_as_percent_of_the_mean_size": 0.9, "mean_absolute_difference_in_changes_between_members_as_percent_of_their_mean_size": 9.7}}}, {"quantity": "the threshold at 0 K of dissociative attachment, with the electron on what remains, in eV", "methods_and_checks": ["A threshold is the least energy that an electron has to bring for the parts at rest, with no barrier or resonance calculated, and a negative one means that the step gives out energy. Single points in PySCF, in a triple-zeta basis with diffuse functions (quadruple zeta for CCSD(T)), on ωB97X-D3(BJ) structures, with a shared spin–orbit shift and, unless the value is vertical, zero-point energy. A member may never have been made. Each ion has the lowest form that any start reached. Other isomers weren't searched for, and may lie lower. Thresholds of attachment aren't checked against measurements."], "members": [{"member": "e⁻ + GeCpCl3 → GeCl3⁻ + Cp (X = Cp)", "ωB97M-V": -1.34, "PBE0-D3(BJ)": -1.27, "r²SCAN-D4": -1.4, "B2GP-PLYP-D3(BJ)": -1.11}, {"member": "e⁻ + Ge(allyl)Cl3 → GeCl3⁻ + allyl (X = allyl, allyl)", "ωB97M-V": -1.21, "PBE0-D3(BJ)": -1.2, "r²SCAN-D4": -1.39, "B2GP-PLYP-D3(BJ)": -1.06, "CCSD(T)": -1.04}, {"member": "e⁻ + GeMeCl3 → GeCl3⁻ + CH3 (X = Me)", "ωB97M-V": -0.53, "PBE0-D3(BJ)": -0.49, "r²SCAN-D4": -0.66, "B2GP-PLYP-D3(BJ)": -0.47, "CCSD(T)": -0.42}, {"member": "e⁻ + GeEtCl3 → GeCl3⁻ + C2H5 (X = Et)", "ωB97M-V": -0.64, "PBE0-D3(BJ)": -0.61, "r²SCAN-D4": -0.78, "B2GP-PLYP-D3(BJ)": -0.55, "CCSD(T)": -0.49}, {"member": "e⁻ + Ge(iPr)Cl3 → GeCl3⁻ + iPr (X = iPr, isopropyl)", "ωB97M-V": -0.73, "PBE0-D3(BJ)": -0.73, "r²SCAN-D4": -0.89, "B2GP-PLYP-D3(BJ)": -0.62, "CCSD(T)": -0.55}, {"member": "e⁻ + Ge(tBu)Cl3 → GeCl3⁻ + tBu (X = tBu, tert-butyl)", "ωB97M-V": -0.75, "PBE0-D3(BJ)": -0.79, "r²SCAN-D4": -0.95, "B2GP-PLYP-D3(BJ)": -0.61}, {"member": "e⁻ + Ge(CH2tBu)Cl3 → GeCl3⁻ + CH2tBu (X = CH2tBu, neopentyl)", "ωB97M-V": -0.59, "PBE0-D3(BJ)": -0.58, "r²SCAN-D4": -0.76, "B2GP-PLYP-D3(BJ)": -0.49}, {"member": "e⁻ + Ge(CH2SiMe3)Cl3 → GeCl3⁻ + CH2SiMe3 (X = CH2SiMe3, trimethylsilylmethyl)", "ωB97M-V": -0.45, "PBE0-D3(BJ)": -0.41, "r²SCAN-D4": -0.6, "B2GP-PLYP-D3(BJ)": -0.34}, {"member": "e⁻ + Ge(CH2Ph)Cl3 → GeCl3⁻ + CH2Ph (X = CH2Ph, benzyl)", "note": "In the reference determinant of B2GP-PLYP-D3(BJ), CH2Ph is a mixture of spins (⟨S²⟩ is 0.95, against 0.75 for a pure doublet), which makes B2GP-PLYP-D3(BJ) less sure.", "ωB97M-V": -1.02, "PBE0-D3(BJ)": -1.0, "r²SCAN-D4": -1.19, "B2GP-PLYP-D3(BJ)": -0.75}, {"member": "e⁻ + GePhCl3 → GeCl3⁻ + Ph (X = Ph)", "ωB97M-V": -0.14, "PBE0-D3(BJ)": -0.13, "r²SCAN-D4": -0.3, "B2GP-PLYP-D3(BJ)": 0.05}, {"member": "e⁻ + Ge(SiMe3)Cl3 → GeCl3⁻ + SiMe3 (X = SiMe3, trimethylsilyl)", "ωB97M-V": -0.42, "PBE0-D3(BJ)": -0.41, "r²SCAN-D4": -0.53, "B2GP-PLYP-D3(BJ)": -0.33}, {"member": "e⁻ + Ge(SiCl3)Cl3 → GeCl3⁻ + SiCl3 (X = SiCl3, trichlorosilyl)", "ωB97M-V": -0.94, "PBE0-D3(BJ)": -0.91, "r²SCAN-D4": -1.04, "B2GP-PLYP-D3(BJ)": -0.82}, {"member": "e⁻ + Ge(GeH3)Cl3 → GeCl3⁻ + GeH3 (X = GeH3, germyl)", "ωB97M-V": -1.05, "PBE0-D3(BJ)": -0.91, "r²SCAN-D4": -1.01, "B2GP-PLYP-D3(BJ)": -0.84, "CCSD(T)": -0.89}, {"member": "e⁻ + GeFCl3 → GeCl3⁻ + F (X = F)", "ωB97M-V": 1.19, "PBE0-D3(BJ)": 1.16, "r²SCAN-D4": 1.27, "B2GP-PLYP-D3(BJ)": 1.27, "CCSD(T)": 1.37}, {"member": "e⁻ + GeCl4 → GeCl3⁻ + Cl (X = Cl)", "ωB97M-V": -0.1, "PBE0-D3(BJ)": -0.03, "r²SCAN-D4": -0.03, "B2GP-PLYP-D3(BJ)": -0.05, "CCSD(T)": -0.01}, {"member": "e⁻ + GeCl3Br → GeCl3⁻ + Br (X = Br)", "ωB97M-V": -0.78, "PBE0-D3(BJ)": -0.59, "r²SCAN-D4": -0.59, "B2GP-PLYP-D3(BJ)": -0.61, "CCSD(T)": -0.62}, {"member": "e⁻ + GeCl3I → GeCl3⁻ + I (X = I)", "ωB97M-V": -1.45, "PBE0-D3(BJ)": -1.22, "r²SCAN-D4": -1.28, "B2GP-PLYP-D3(BJ)": -1.24, "CCSD(T)": -1.31}, {"member": "e⁻ + GeCl3(NCO) → GeCl3⁻ + NCO (X = NCO, isocyanato)", "ωB97M-V": -0.02, "PBE0-D3(BJ)": 0.06, "r²SCAN-D4": -0.03, "B2GP-PLYP-D3(BJ)": 0.23, "CCSD(T)": 0.17}, {"member": "e⁻ + GeCl3(NH2) → GeCl3⁻ + NH2 (X = NH2, amido)", "ωB97M-V": -0.34, "PBE0-D3(BJ)": -0.32, "r²SCAN-D4": -0.43, "B2GP-PLYP-D3(BJ)": -0.26, "CCSD(T)": -0.19}, {"member": "e⁻ + GeCl3(NHMe) → GeCl3⁻ + NHMe (X = NHMe, methylamido)", "ωB97M-V": -0.59, "PBE0-D3(BJ)": -0.59, "r²SCAN-D4": -0.71, "B2GP-PLYP-D3(BJ)": -0.45, "CCSD(T)": -0.39}, {"member": "e⁻ + GeCl3(NHtBu) → GeCl3⁻ + NHtBu (X = NHtBu, tert-butylamido)", "ωB97M-V": -0.5, "PBE0-D3(BJ)": -0.51, "r²SCAN-D4": -0.64, "B2GP-PLYP-D3(BJ)": -0.35}, {"member": "e⁻ + GeCl3(NMe2) → GeCl3⁻ + NMe2 (X = NMe2, dimethylamido)", "ωB97M-V": -0.83, "PBE0-D3(BJ)": -0.83, "r²SCAN-D4": -0.97, "B2GP-PLYP-D3(BJ)": -0.66, "CCSD(T)": -0.59}, {"member": "e⁻ + GeCl3(NEtMe) → GeCl3⁻ + NEtMe (X = NEtMe, ethylmethylamido)", "ωB97M-V": -0.84, "PBE0-D3(BJ)": -0.85, "r²SCAN-D4": -0.99, "B2GP-PLYP-D3(BJ)": -0.66}, {"member": "e⁻ + GeCl3(NEt2) → GeCl3⁻ + NEt2 (X = NEt2, diethylamido)", "ωB97M-V": -0.85, "PBE0-D3(BJ)": -0.86, "r²SCAN-D4": -1.0, "B2GP-PLYP-D3(BJ)": -0.66}, {"member": "e⁻ + GeCl3(NiPr2) → GeCl3⁻ + NiPr2 (X = NiPr2, diisopropylamido)", "ωB97M-V": -0.84, "PBE0-D3(BJ)": -0.86, "r²SCAN-D4": -1.04, "B2GP-PLYP-D3(BJ)": -0.67}, {"member": "e⁻ + GeCl3(NC4H8) → GeCl3⁻ + NC4H8 (X = NC4H8, pyrrolidino)", "ωB97M-V": -0.84, "PBE0-D3(BJ)": -0.86, "r²SCAN-D4": -1.0, "B2GP-PLYP-D3(BJ)": -0.65}, {"member": "e⁻ + GeCl3(NSi2H6) → GeCl3⁻ + NSi2H6 (X = NSi2H6, disilylamido)", "ωB97M-V": -0.07, "PBE0-D3(BJ)": -0.06, "r²SCAN-D4": -0.23, "B2GP-PLYP-D3(BJ)": 0.18, "CCSD(T)": 0.18}, {"member": "e⁻ + GeCl3(OH) → GeCl3⁻ + OH (X = OH, hydroxo)", "ωB97M-V": 0.24, "PBE0-D3(BJ)": 0.23, "r²SCAN-D4": 0.24, "B2GP-PLYP-D3(BJ)": 0.34, "CCSD(T)": 0.43}, {"member": "e⁻ + GeCl3(OMe) → GeCl3⁻ + OCH3 (X = OMe, methoxo)", "ωB97M-V": -0.3, "PBE0-D3(BJ)": -0.34, "r²SCAN-D4": -0.37, "B2GP-PLYP-D3(BJ)": -0.11, "CCSD(T)": -0.03}, {"member": "e⁻ + GeCl3(OEt) → GeCl3⁻ + OEt (X = OEt, ethoxo)", "note": "OEt keeps 1 imaginary mode, of up to 64i cm⁻¹, which pushing the atoms that way didn't remove.", "ωB97M-V": -0.3, "PBE0-D3(BJ)": -0.34, "r²SCAN-D4": -0.36, "B2GP-PLYP-D3(BJ)": -0.08, "CCSD(T)": 0.0}, {"member": "e⁻ + GeCl3(OiPr) → GeCl3⁻ + OiPr (X = OiPr, isopropoxo)", "ωB97M-V": -0.19, "PBE0-D3(BJ)": -0.23, "r²SCAN-D4": -0.26, "B2GP-PLYP-D3(BJ)": 0.02}, {"member": "e⁻ + GeCl3(OtBu) → GeCl3⁻ + OtBu (X = OtBu, tert-butoxo)", "ωB97M-V": -0.2, "PBE0-D3(BJ)": -0.25, "r²SCAN-D4": -0.29, "B2GP-PLYP-D3(BJ)": 0.01}, {"member": "e⁻ + GeCl3(OCH2CF3) → GeCl3⁻ + OCH2CF3 (X = OCH2CF3, 2,2,2-trifluoroethoxo)", "ωB97M-V": -0.27, "PBE0-D3(BJ)": -0.33, "r²SCAN-D4": -0.35, "B2GP-PLYP-D3(BJ)": -0.08}, {"member": "e⁻ + GeCl3(OPh) → GeCl3⁻ + OPh (X = OPh, phenoxo)", "note": "In the reference determinant of B2GP-PLYP-D3(BJ), OPh is a mixture of spins (⟨S²⟩ is 0.97, against 0.75 for a pure doublet), which makes B2GP-PLYP-D3(BJ) less sure.", "ωB97M-V": -1.06, "PBE0-D3(BJ)": -1.07, "r²SCAN-D4": -1.13, "B2GP-PLYP-D3(BJ)": -0.7}, {"member": "e⁻ + GeCl3(OSiH3) → GeCl3⁻ + SiH3O (X = OSiH3, siloxo)", "ωB97M-V": 0.4, "PBE0-D3(BJ)": 0.38, "r²SCAN-D4": 0.33, "B2GP-PLYP-D3(BJ)": 0.64, "CCSD(T)": 0.68}, {"member": "e⁻ + GeCl3(OSiMe3) → GeCl3⁻ + OSiMe3 (X = OSiMe3, trimethylsiloxo)", "ωB97M-V": 0.52, "PBE0-D3(BJ)": 0.49, "r²SCAN-D4": 0.43, "B2GP-PLYP-D3(BJ)": 0.76}, {"member": "e⁻ + GeCl3(SMe) → GeCl3⁻ + SMe (X = SMe, methanethiolato)", "ωB97M-V": -0.85, "PBE0-D3(BJ)": -0.76, "r²SCAN-D4": -0.84, "B2GP-PLYP-D3(BJ)": -0.73, "CCSD(T)": -0.71}, {"member": "e⁻ + GeCl3(StBu) → GeCl3⁻ + StBu (X = StBu, tert-butanethiolato)", "ωB97M-V": -0.8, "PBE0-D3(BJ)": -0.71, "r²SCAN-D4": -0.79, "B2GP-PLYP-D3(BJ)": -0.66}, {"member": "e⁻ + GeCl3(O2CH) → GeCl3⁻ + O2CH (X = O2CH, formato)", "ωB97M-V": -0.04, "PBE0-D3(BJ)": -0.17, "r²SCAN-D4": -0.3, "B2GP-PLYP-D3(BJ)": 0.19, "CCSD(T)": 0.21}, {"member": "e⁻ + GeCl3(OAc) → GeCl3⁻ + OAc (X = OAc, acetato)", "ωB97M-V": -0.08, "PBE0-D3(BJ)": -0.24, "r²SCAN-D4": -0.4, "B2GP-PLYP-D3(BJ)": -0.02}, {"member": "e⁻ + GeCl3(acac) → GeCl3⁻ + acac (X = acac, acetylacetonato)", "ωB97M-V": -0.9, "PBE0-D3(BJ)": -0.88, "r²SCAN-D4": -0.86, "B2GP-PLYP-D3(BJ)": -0.65}, {"member": "e⁻ + GeCl3(hfac) → GeCl3⁻ + hfac (X = hfac, hexafluoroacetylacetonato)", "ωB97M-V": -0.91, "PBE0-D3(BJ)": -0.94, "r²SCAN-D4": -0.99, "B2GP-PLYP-D3(BJ)": -0.62}, {"member": "e⁻ + GeCl3(Me-amd) → GeCl3⁻ + Me-amd (X = Me-amd, N,N'-dimethylacetamidinato)", "ωB97M-V": -0.57, "PBE0-D3(BJ)": -0.52, "r²SCAN-D4": -0.66, "B2GP-PLYP-D3(BJ)": -0.26}, {"member": "e⁻ + GeCl3(dmae) → GeCl3⁻ + dmae (X = dmae, 2-dimethylaminoethoxo)", "ωB97M-V": -0.11, "PBE0-D3(BJ)": -0.24, "r²SCAN-D4": -0.39, "B2GP-PLYP-D3(BJ)": 0.17}, {"member": "e⁻ + GeCl3(dmp) → GeCl3⁻ + dmp (X = dmp, 3-dimethylaminopropyl)", "ωB97M-V": -0.46, "PBE0-D3(BJ)": -0.47, "r²SCAN-D4": -0.64, "B2GP-PLYP-D3(BJ)": -0.35}], "agreement": {"margin": 0.05, "all methods": {"on_each_member's_sign": {"agree": 34, "disagree": 3, "too_close_to_tell": 8}, "on_each_pair's_order": {"agree": 817, "disagree": 43, "too_close_to_tell": 130}}, "PBE0-D3(BJ) against ωB97M-V": {"on_each_member's_sign": {"agree": 42, "disagree": 0, "too_close_to_tell": 3}, "on_each_pair's_order": {"agree": 891, "disagree": 2, "too_close_to_tell": 97}, "mean_difference": 0.008, "mean_absolute_difference_as_percent_of_the_mean_size": 7.9, "mean_absolute_difference_in_changes_between_members_as_percent_of_their_mean_size": 13.3}, "r²SCAN-D4 against ωB97M-V": {"on_each_member's_sign": {"agree": 42, "disagree": 0, "too_close_to_tell": 3}, "on_each_pair's_order": {"agree": 855, "disagree": 20, "too_close_to_tell": 115}, "mean_difference": -0.0944, "mean_absolute_difference_as_percent_of_the_mean_size": 20.1, "mean_absolute_difference_in_changes_between_members_as_percent_of_their_mean_size": 20.5}, "B2GP-PLYP-D3(BJ) against ωB97M-V": {"on_each_member's_sign": {"agree": 36, "disagree": 2, "too_close_to_tell": 7}, "on_each_pair's_order": {"agree": 863, "disagree": 10, "too_close_to_tell": 117}, "mean_difference": 0.176, "mean_absolute_difference_as_percent_of_the_mean_size": 29.0, "mean_absolute_difference_in_changes_between_members_as_percent_of_their_mean_size": 15.0}, "CCSD(T) against ωB97M-V": {"on_each_member's_sign": {"agree": 14, "disagree": 1, "too_close_to_tell": 5}, "on_each_pair's_order": {"agree": 175, "disagree": 0, "too_close_to_tell": 15}, "mean_difference": 0.19, "mean_absolute_difference_as_percent_of_the_mean_size": 32.6, "mean_absolute_difference_in_changes_between_members_as_percent_of_their_mean_size": 9.7}}}]}